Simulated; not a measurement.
{"material": "amorphous Zr₀.₆Nd₀.₄O₁.₈ on GaN", "family": "amorphous insulators on GaN and silicon carbide", "design": {"channel": "GaN", "host": "Zr", "guest": "Nd", "share": 0.4, "nitrogen": 0}, "what": "one periodic stack of amorphous Zr₀.₆Nd₀.₄O₁.₈ and GaN(0001), with two interfaces", "formula": "Ga120Nd14Zr21H18N120O72", "method": "Quenched from the melt with the learned potential PET-MAD, and partly relaxed in r²SCAN (our DFT code) with the channel's inner planes held. The barriers use this stack's line-up, HSE06 edges for the channel, and dielectric-dependent PBE0 edges for the vibrating glass. The channel is two mirrored halves, whose backs are capped with hydrogen and face each other across a gap.", "check_against_measurements": {"summary": "Barriers for holes were compared with 18 photoemission values from three groups, mostly of simple oxides on GaN. A change of insulator within one group's values was 0.63 eV off, against 1.03 eV for predicting no change, but among the metal oxides alone it was hardly better than predicting no change. Barriers for electrons failed the same check (1.6 eV off, no better than no change), and oxynitrides, the interface's own dipole and the other properties are unchecked.", "properties": {"barrier for holes": {"bar": "missed, with an error in a change of 0.63 eV, where 0.5 was allowed and predicting no change gives 1.03", "least_change_taken_as_resolved": "0.65 eV"}}, "failed": {"barrier for electrons": "an error in a change of 1.63 eV, against a bar of 0.50 and 1.60 for predicting no change"}}, "known_limit": "Against 12 measured cases on GaN and SiC, ten of this method's conduction edges were within about 0.8 eV, as often high as low. MgO's was about 3 eV too low, and that of an oxide of Al and Ti 1.5 eV too high. So a change in the barrier for electrons between insulators was no better than predicting none. Where our DFT code holds a lanthanide's 4f shell in the core, it uses pslibrary's PAW files with an added f projector. That projector was set by agreement with VASP, so a repeat in VASP isn't wholly independent.", "caveats": ["The learned potential treated Nd as La. DFT has Nd with its 4f shell in the core, so the edges leave out any 4f levels.", "By our own rule, a cell is partly crystallised if its cations' strongest Bragg peak is over half a perfect crystal's. Glassy ones have 0.15 to 0.4 of it, and some lie between.", "The hybrid's gaps of these glasses can miss those of real films by about 2 eV either way. Silica's is 9.9 eV against a measured 8.9 (Afanas'ev and Stesmans, 2000), and MgO's barriers on GaN are 2.3 eV for holes and 0.1 for electrons, against a measured 1.2 and 2.8 (Supardan and colleagues, 2019)."], "against_photoemission": "This very pair wasn't compared. In the check's ZrO₂ on GaN, the insulator's conduction edge over the channel's valence edge is 0.32 eV below one group's measured value, and the barrier for holes is 0.75 eV above one group's measured value. This design may miss by another amount.", "quench_ps": 13.8, "partly_crystallised": false, "strongest_bragg_peak_of_the_cations": 0.495, "barriers_ev": {"electrons": 1.3, "holes": 1.12}, "r2scan_gap_at_one_k_point_ev": 2.347, "largest_force_left_ev_angstrom": 0.552, "structure_from_learned_potential": {"lattice_angstrom": [[9.567, 5.524, 0.0], [-9.567, 5.524, 0.0], [0.0, 0.0, 45.621]], "sites_fractional": [["Ga", 0.0029, 0.5, 0.6146], ["Ga", 0.1715, 0.8323, 0.6152], ["Ga", 0.0073, 0.0111, 0.614], ["Ga", 0.1805, 0.3374, 0.6148], ["Ga", 0.3333, 0.6642, 0.6138], ["Ga", 0.3333, 0.1602, 0.6138], ["Ga", 0.5087, 0.5125, 0.614], ["Ga", 0.6838, 0.84, 0.6142], ["Ga", 0.5031, 0.9988, 0.6156], ["Ga", 0.669, 0.3343, 0.615], ["Ga", 0.8401, 0.6717, 0.6158], ["Ga", 0.834, 0.1672, 0.6147], ["N", 0.1676, 0.6656, 0.6003], ["N", 0.3376, 0.9966, 0.6003], ["N", 0.174, 0.1701, 0.5997], ["N", 0.3394, 0.5035, 0.5995], ["N", 0.5074, 0.8328, 0.6026], ["N", 0.5015, 0.3358, 0.6026], ["N", 0.678, 0.6722, 0.5999], ["N", 0.8405, 0.0076, 0.5995], ["N", 0.6676, 0.1677, 0.6009], ["N", 0.8362, 0.5025, 0.6016], ["N", 0.0064, 0.8393, 0.6022], ["N", 0.0064, 0.3338, 0.6024], ["Ga", 0.1667, 0.6666, 0.5578], ["Ga", 0.3339, 0.9992, 0.5578], ["Ga", 0.1674, 0.1671, 0.5575], ["Ga", 0.3338, 0.5002, 0.5575], ["Ga", 0.5011, 0.8333, 0.5587], ["Ga", 0.5001, 0.3337, 0.5587], ["Ga", 0.6683, 0.6674, 0.5576], ["Ga", 0.8342, 0.0011, 0.5574], ["Ga", 0.6665, 0.1666, 0.5581], ["Ga", 0.8336, 0.5006, 0.5583], ["Ga", 0.0008, 0.8341, 0.5586], ["Ga", 0.001, 0.3332, 0.5587], ["N", 0.0, 0.5, 0.5441], ["N", 0.1667, 0.8333, 0.5441], ["N", 0.0, 0.0, 0.5441], ["N", 0.1667, 0.3333, 0.5441], ["N", 0.3333, 0.6667, 0.5441], ["N", 0.3333, 0.1667, 0.5441], ["N", 0.5, 0.5, 0.5441], ["N", 0.6667, 0.8333, 0.5441], ["N", 0.5, 0.0, 0.5441], ["N", 0.6667, 0.3333, 0.5441], ["N", 0.8333, 0.6667, 0.5441], ["N", 0.8333, 0.1667, 0.5441], ["Ga", 0.0, 0.5, 0.5012], ["Ga", 0.1667, 0.8333, 0.5012], ["Ga", 0.0, 0.0, 0.5012], ["Ga", 0.1667, 0.3333, 0.5012], ["Ga", 0.3333, 0.6667, 0.5012], ["Ga", 0.3333, 0.1667, 0.5012], ["Ga", 0.5, 0.5, 0.5012], ["Ga", 0.6667, 0.8333, 0.5012], ["Ga", 0.5, 0.0, 0.5012], ["Ga", 0.6667, 0.3333, 0.5012], ["Ga", 0.8333, 0.6667, 0.5012], ["Ga", 0.8333, 0.1667, 0.5012], ["N", 0.1667, 0.6667, 0.4871], ["N", 0.3333, 1.0, 0.4871], ["N", 0.1667, 0.1667, 0.4871], ["N", 0.3333, 0.5, 0.4871], ["N", 0.5, 0.8333, 0.4871], ["N", 0.5, 0.3333, 0.4871], ["N", 0.6667, 0.6667, 0.4871], ["N", 0.8333, 1.0, 0.4871], ["N", 0.6667, 0.1667, 0.4871], ["N", 0.8333, 0.5, 0.4871], ["N", 0.0, 0.8333, 0.4871], ["N", 1.0, 0.3333, 0.4871], ["Ga", 0.1667, 0.6667, 0.4442], ["Ga", 0.3333, 1.0, 0.4442], ["Ga", 0.1667, 0.1667, 0.4442], ["Ga", 0.3333, 0.5, 0.4442], ["Ga", 0.5, 0.8333, 0.4442], ["Ga", 0.5, 0.3333, 0.4442], ["Ga", 0.6667, 0.6667, 0.4442], ["Ga", 0.8333, 1.0, 0.4442], ["Ga", 0.6667, 0.1667, 0.4442], ["Ga", 0.8333, 0.5, 0.4442], ["Ga", 0.0, 0.8333, 0.4442], ["Ga", 1.0, 0.3333, 0.4442], ["N", 0.0, 0.5, 0.4302], ["N", 0.1667, 0.8333, 0.4302], ["N", 0.0, 0.0, 0.4302], ["N", 0.1667, 0.3333, 0.4302], ["N", 0.3333, 0.6667, 0.4302], ["N", 0.3333, 0.1667, 0.4302], ["N", 0.5, 0.5, 0.4302], ["N", 0.6667, 0.8333, 0.4302], ["N", 0.5, 0.0, 0.4302], ["N", 0.6667, 0.3333, 0.4302], ["N", 0.8333, 0.6667, 0.4302], ["N", 0.8333, 0.1667, 0.4302], ["Ga", 0.0, 0.5, 0.3873], ["Ga", 0.1667, 0.8333, 0.3873], ["Ga", 0.0, 0.0, 0.3873], ["Ga", 0.1667, 0.3333, 0.3873], ["Ga", 0.3333, 0.6667, 0.3873], ["Ga", 0.3333, 0.1667, 0.3873], ["Ga", 0.5, 0.5, 0.3873], ["Ga", 0.6667, 0.8333, 0.3873], ["Ga", 0.5, 0.0, 0.3873], ["Ga", 0.6667, 0.3333, 0.3873], ["Ga", 0.8333, 0.6667, 0.3873], ["Ga", 0.8333, 0.1667, 0.3873], ["N", 0.1667, 0.6667, 0.3733], ["N", 0.3333, 1.0, 0.3733], ["N", 0.1667, 0.1667, 0.3733], ["N", 0.3333, 0.5, 0.3733], ["N", 0.5, 0.8333, 0.3733], ["N", 0.5, 0.3333, 0.3733], ["N", 0.6667, 0.6667, 0.3733], ["N", 0.8333, 1.0, 0.3733], ["N", 0.6667, 0.1667, 0.3733], ["N", 0.8333, 0.5, 0.3733], ["N", 0.0, 0.8333, 0.3733], ["N", 1.0, 0.3333, 0.3733], ["H", 0.3333, 1.0, 0.3509], ["H", 0.1667, 0.1667, 0.3509], ["H", 0.3333, 0.5, 0.3509], ["H", 0.5, 0.8333, 0.3509], ["H", 0.6667, 0.6667, 0.3509], ["H", 0.6667, 0.1667, 0.3509], ["H", 0.8333, 0.5, 0.3509], ["H", 0.0, 0.8333, 0.3509], ["H", 1.0, 0.3333, 0.3509], ["Ga", 0.0016, 0.5036, 0.9989], ["Ga", 0.1674, 0.8373, 0.0084], ["Ga", 0.0012, 0.0037, 0.0002], ["Ga", 0.1724, 0.3366, 0.0005], ["Ga", 0.3362, 0.6733, 0.9988], ["Ga", 0.3349, 0.1723, 0.0037], ["Ga", 0.503, 0.5011, 0.0007], ["Ga", 0.6698, 0.835, 0.9991], ["Ga", 0.5049, 0.0021, 0.0008], ["Ga", 0.6643, 0.3316, 0.9964], ["Ga", 0.8285, 0.6589, 0.998], ["Ga", 0.8412, 0.1735, 0.9984], ["N", 0.1672, 0.6692, 0.0141], ["N", 0.3365, 0.0025, 0.0151], ["N", 0.1655, 0.1678, 0.0155], ["N", 0.3358, 0.5058, 0.0139], ["N", 0.503, 0.8356, 0.0141], ["N", 0.5055, 0.3357, 0.0149], ["N", 0.6715, 0.6699, 0.0141], ["N", 0.8355, 0.0045, 0.0135], ["N", 0.6721, 0.171, 0.0129], ["N", 0.8321, 0.4961, 0.0127], ["N", 0.9962, 0.8315, 0.0132], ["N", 0.0052, 0.3395, 0.0136], ["Ga", 0.1668, 0.6644, 0.0576], ["Ga", 0.3358, 0.0018, 0.0584], ["Ga", 0.1659, 0.167, 0.0576], ["Ga", 0.3338, 0.5007, 0.0566], ["Ga", 0.5007, 0.8332, 0.0567], ["Ga", 0.5026, 0.3349, 0.0572], ["Ga", 0.6675, 0.6674, 0.0566], ["Ga", 0.8329, 0.0008, 0.0564], ["Ga", 0.6686, 0.1687, 0.0561], ["Ga", 0.8325, 0.4988, 0.0559], ["Ga", 0.9967, 0.8327, 0.0574], ["Ga", 0.0004, 0.3337, 0.0564], ["N", 0.0, 0.5, 0.071], ["N", 0.1667, 0.8333, 0.071], ["N", 0.0, 0.0, 0.071], ["N", 0.1667, 0.3333, 0.071], ["N", 0.3333, 0.6667, 0.071], ["N", 0.3333, 0.1667, 0.071], ["N", 0.5, 0.5, 0.071], ["N", 0.6667, 0.8333, 0.071], ["N", 0.5, 0.0, 0.071], ["N", 0.6667, 0.3333, 0.071], ["N", 0.8333, 0.6667, 0.071], ["N", 0.8333, 0.1667, 0.071], ["Ga", 0.0, 0.5, 0.1139], ["Ga", 0.1667, 0.8333, 0.1139], ["Ga", 0.0, 0.0, 0.1139], ["Ga", 0.1667, 0.3333, 0.1139], ["Ga", 0.3333, 0.6667, 0.1139], ["Ga", 0.3333, 0.1667, 0.1139], ["Ga", 0.5, 0.5, 0.1139], ["Ga", 0.6667, 0.8333, 0.1139], ["Ga", 0.5, 0.0, 0.1139], ["Ga", 0.6667, 0.3333, 0.1139], ["Ga", 0.8333, 0.6667, 0.1139], ["Ga", 0.8333, 0.1667, 0.1139], ["N", 0.1667, 0.6667, 0.1279], ["N", 0.3333, 1.0, 0.1279], ["N", 0.1667, 0.1667, 0.1279], ["N", 0.3333, 0.5, 0.1279], ["N", 0.5, 0.8333, 0.1279], ["N", 0.5, 0.3333, 0.1279], ["N", 0.6667, 0.6667, 0.1279], ["N", 0.8333, 1.0, 0.1279], ["N", 0.6667, 0.1667, 0.1279], ["N", 0.8333, 0.5, 0.1279], ["N", 0.0, 0.8333, 0.1279], ["N", 1.0, 0.3333, 0.1279], ["Ga", 0.1667, 0.6667, 0.1708], ["Ga", 0.3333, 1.0, 0.1708], ["Ga", 0.1667, 0.1667, 0.1708], ["Ga", 0.3333, 0.5, 0.1708], ["Ga", 0.5, 0.8333, 0.1708], ["Ga", 0.5, 0.3333, 0.1708], ["Ga", 0.6667, 0.6667, 0.1708], ["Ga", 0.8333, 1.0, 0.1708], ["Ga", 0.6667, 0.1667, 0.1708], ["Ga", 0.8333, 0.5, 0.1708], ["Ga", 0.0, 0.8333, 0.1708], ["Ga", 1.0, 0.3333, 0.1708], ["N", 0.0, 0.5, 0.1848], ["N", 0.1667, 0.8333, 0.1848], ["N", 0.0, 0.0, 0.1848], ["N", 0.1667, 0.3333, 0.1848], ["N", 0.3333, 0.6667, 0.1848], ["N", 0.3333, 0.1667, 0.1848], ["N", 0.5, 0.5, 0.1848], ["N", 0.6667, 0.8333, 0.1848], ["N", 0.5, 0.0, 0.1848], ["N", 0.6667, 0.3333, 0.1848], ["N", 0.8333, 0.6667, 0.1848], ["N", 0.8333, 0.1667, 0.1848], ["Ga", 0.0, 0.5, 0.2277], ["Ga", 0.1667, 0.8333, 0.2277], ["Ga", 0.0, 0.0, 0.2277], ["Ga", 0.1667, 0.3333, 0.2277], ["Ga", 0.3333, 0.6667, 0.2277], ["Ga", 0.3333, 0.1667, 0.2277], ["Ga", 0.5, 0.5, 0.2277], ["Ga", 0.6667, 0.8333, 0.2277], ["Ga", 0.5, 0.0, 0.2277], ["Ga", 0.6667, 0.3333, 0.2277], ["Ga", 0.8333, 0.6667, 0.2277], ["Ga", 0.8333, 0.1667, 0.2277], ["N", 0.1667, 0.6667, 0.2417], ["N", 0.3333, 1.0, 0.2417], ["N", 0.1667, 0.1667, 0.2417], ["N", 0.3333, 0.5, 0.2417], ["N", 0.5, 0.8333, 0.2417], ["N", 0.5, 0.3333, 0.2417], ["N", 0.6667, 0.6667, 0.2417], ["N", 0.8333, 1.0, 0.2417], ["N", 0.6667, 0.1667, 0.2417], ["N", 0.8333, 0.5, 0.2417], ["N", 0.0, 0.8333, 0.2417], ["N", 1.0, 0.3333, 0.2417], ["H", 0.3333, 1.0, 0.2641], ["H", 0.1667, 0.1667, 0.2641], ["H", 0.3333, 0.5, 0.2641], ["H", 0.5, 0.8333, 0.2641], ["H", 0.6667, 0.6667, 0.2641], ["H", 0.6667, 0.1667, 0.2641], ["H", 0.8333, 0.5, 0.2641], ["H", 0.0, 0.8333, 0.2641], ["H", 1.0, 0.3333, 0.2641], ["Nd", 0.8581, 0.8138, 0.9263], ["O", 0.0062, 0.0419, 0.654], ["O", 0.2288, 0.2493, 0.7893], ["O", 0.5123, 0.4647, 0.7683], ["O", 0.6547, 0.5426, 0.9031], ["Nd", 0.53, 0.752, 0.679], ["O", 0.8669, 0.1966, 0.9574], ["O", 0.2372, 0.9702, 0.9307], ["O", 0.3702, 0.1978, 0.8491], ["Zr", 0.7811, 0.9602, 0.7441], ["O", 0.6405, 0.3069, 0.8893], ["O", 0.914, 0.9092, 0.7683], ["O", 0.9451, 0.0526, 0.7145], ["O", 0.0086, 0.0856, 0.8286], ["Zr", 0.0763, 0.2947, 0.8104], ["O", 0.8314, 0.6344, 0.9578], ["O", 0.3187, 0.1257, 0.6538], ["O", 0.7552, 0.7862, 0.7105], ["O", 0.739, 0.3117, 0.7673], ["O", 0.4917, 0.2024, 0.7933], ["O", 0.187, 0.7724, 0.8696], ["O", 0.8604, 0.6828, 0.6579], ["O", 0.996, 0.5025, 0.6558], ["Zr", 0.661, 0.1519, 0.6826], ["O", 0.0411, 0.0103, 0.9004], ["O", 0.8774, 0.2681, 0.8211], ["O", 0.5103, 0.5037, 0.9616], ["O", 0.3632, 0.2387, 0.9097], ["Zr", 0.9868, 0.6951, 0.8585], ["Nd", 0.0238, 0.2518, 0.6831], ["Zr", 0.4159, 0.3089, 0.8115], ["Zr", 0.1704, 0.1468, 0.9347], ["O", 0.5073, 0.0203, 0.9607], ["Nd", 0.1811, 0.739, 0.9257], ["O", 0.5501, 0.4655, 0.8378], ["Zr", 0.6906, 0.1601, 0.7973], ["O", 0.0116, 0.7777, 0.8155], ["O", 0.3361, 0.8141, 0.7017], ["Nd", 0.4142, 0.3485, 0.678], ["O", 0.6254, 0.1443, 0.8406], ["Nd", 0.631, 0.6998, 0.862], ["O", 0.0616, 0.3613, 0.7695], ["Nd", 0.5344, 0.2691, 0.7448], ["O", 0.8804, 0.3662, 0.9077], ["O", 0.9956, 0.6202, 0.7076], ["Nd", 0.4569, 0.6137, 0.9326], ["O", 0.5044, 0.9974, 0.6566], ["Nd", 0.2806, 0.4468, 0.7496], ["O", 0.8216, 0.3247, 0.7052], ["Zr", 0.0031, 0.1312, 0.8737], ["Zr", 0.6308, 0.6179, 0.7371], ["O", 0.0979, 0.3339, 0.8555], ["O", 0.894, 0.4922, 0.8521], ["O", 0.2729, 0.2604, 0.7222], ["O", 0.6886, 0.4884, 0.7153], ["Nd", 0.4658, 0.7286, 0.8006], ["Zr", 0.3043, 0.9815, 0.6835], ["O", 0.6027, 0.7752, 0.7552], ["Zr", 0.2603, 0.5402, 0.8642], ["O", 0.1933, 0.5448, 0.9055], ["O", 0.4199, 0.7357, 0.8507], ["Nd", 0.6783, 0.0151, 0.9281], ["Zr", 0.9073, 0.8806, 0.8141], ["O", 0.6997, 0.7956, 0.815], ["O", 0.4944, 0.1677, 0.6981], ["O", 0.9475, 0.6621, 0.9051], ["O", 0.188, 0.8172, 0.6554], ["O", 0.0098, 0.0016, 0.9598], ["O", 0.3322, 0.1806, 0.9642], ["Zr", 0.4271, 0.8907, 0.7433], ["O", 0.6499, 0.3193, 0.9546], ["O", 0.6787, 0.3369, 0.6563], ["O", 0.8229, 0.119, 0.8809], ["O", 0.4801, 0.0133, 0.902], ["O", 0.8744, 0.8019, 0.8593], ["O", 0.3129, 0.6444, 0.6542], ["Zr", 0.4389, 0.1239, 0.9347], ["O", 0.1094, 0.9356, 0.6993], ["Zr", 0.7999, 0.2901, 0.8643], ["O", 0.3186, 0.7002, 0.7596], ["Zr", 0.828, 0.5037, 0.6814], ["O", 0.8029, 0.0896, 0.775], ["O", 0.1703, 0.3241, 0.96], ["Zr", 0.4967, 0.3637, 0.879], ["O", 0.2136, 0.3358, 0.6545], ["O", 0.1001, 0.2574, 0.9087], ["O", 0.3329, 0.005, 0.7396], ["O", 0.4677, 0.5591, 0.7129], ["Nd", 0.9537, 0.4638, 0.7473], ["Zr", 0.7767, 0.4728, 0.9244], ["O", 0.6268, 0.9957, 0.7169], ["Zr", 0.9129, 0.8777, 0.6797], ["O", 0.6748, 0.8377, 0.9591], ["Nd", 0.398, 0.9888, 0.8572], ["O", 0.731, 0.8518, 0.6538], ["O", 0.0188, 0.5171, 0.9579], ["O", 0.4013, 0.501, 0.8806], ["O", 0.814, 0.1637, 0.6553], ["O", 0.2627, 0.4937, 0.8158], ["O", 0.524, 0.5508, 0.6533], ["Nd", 0.1364, 0.0448, 0.7449], ["O", 0.3305, 0.6948, 0.9591], ["Zr", 0.1662, 0.6373, 0.6826], ["Zr", 0.0303, 0.3637, 0.9347], ["O", 0.6601, 0.8174, 0.9038], ["O", 0.5187, 0.9619, 0.7844], ["O", 0.1432, 0.4785, 0.7103]]}, "structure_after_r2scan": {"lattice_angstrom": [[9.567, 5.524, 0.0], [-9.567, 5.524, 0.0], [0.0, 0.0, 45.621]], "sites_fractional": [["Ga", 0.9963, 0.4955, 0.6152], ["Ga", 0.1654, 0.8274, 0.6157], ["Ga", 0.0014, 0.0068, 0.6144], ["Ga", 0.1748, 0.3329, 0.6155], ["Ga", 0.3264, 0.659, 0.6147], ["Ga", 0.3277, 0.1556, 0.6144], ["Ga", 0.5032, 0.5085, 0.615], ["Ga", 0.6771, 0.8357, 0.6147], ["Ga", 0.4968, 0.9932, 0.6159], ["Ga", 0.6617, 0.3291, 0.6155], ["Ga", 0.8343, 0.6672, 0.6163], ["Ga", 0.8267, 0.1622, 0.6149], ["N", 0.1617, 0.6612, 0.6006], ["N", 0.3318, 0.9921, 0.6007], ["N", 0.1687, 0.1658, 0.6], ["N", 0.3339, 0.4994, 0.6], ["N", 0.501, 0.8275, 0.6026], ["N", 0.4955, 0.3318, 0.6027], ["N", 0.6725, 0.6681, 0.6003], ["N", 0.8346, 0.003, 0.5996], ["N", 0.661, 0.1634, 0.601], ["N", 0.83, 0.4979, 0.6019], ["N", 0.0008, 0.835, 0.6025], ["N", 0.0007, 0.3297, 0.6027], ["Ga", 0.1661, 0.6661, 0.5581], ["Ga", 0.3333, 0.9988, 0.5581], ["Ga", 0.167, 0.1668, 0.5578], ["Ga", 0.3333, 0.4998, 0.5579], ["Ga", 0.5003, 0.8326, 0.5589], ["Ga", 0.4992, 0.3333, 0.5589], ["Ga", 0.6677, 0.6669, 0.558], ["Ga", 0.8335, 0.0005, 0.5576], ["Ga", 0.6656, 0.1661, 0.5583], ["Ga", 0.8328, 0.5001, 0.5586], ["Ga", 0.0001, 0.8335, 0.5589], ["Ga", 0.0005, 0.3328, 0.5589], ["N", 0.0, 0.5, 0.5441], ["N", 0.1667, 0.8333, 0.5441], ["N", 0.0, 0.0, 0.5441], ["N", 0.1667, 0.3333, 0.5441], ["N", 0.3333, 0.6667, 0.5441], ["N", 0.3333, 0.1667, 0.5441], ["N", 0.5, 0.5, 0.5441], ["N", 0.6667, 0.8333, 0.5441], ["N", 0.5, 0.0, 0.5441], ["N", 0.6667, 0.3333, 0.5441], ["N", 0.8333, 0.6667, 0.5441], ["N", 0.8333, 0.1667, 0.5441], ["Ga", 0.0, 0.5, 0.5012], ["Ga", 0.1667, 0.8333, 0.5012], ["Ga", 0.0, 0.0, 0.5012], ["Ga", 0.1667, 0.3333, 0.5012], ["Ga", 0.3333, 0.6667, 0.5012], ["Ga", 0.3333, 0.1667, 0.5012], ["Ga", 0.5, 0.5, 0.5012], ["Ga", 0.6667, 0.8333, 0.5012], ["Ga", 0.5, 0.0, 0.5012], ["Ga", 0.6667, 0.3333, 0.5012], ["Ga", 0.8333, 0.6667, 0.5012], ["Ga", 0.8333, 0.1667, 0.5012], ["N", 0.1667, 0.6667, 0.4871], ["N", 0.3333, 1.0, 0.4871], ["N", 0.1667, 0.1667, 0.4871], ["N", 0.3333, 0.5, 0.4871], ["N", 0.5, 0.8333, 0.4871], ["N", 0.5, 0.3333, 0.4871], ["N", 0.6667, 0.6667, 0.4871], ["N", 0.8333, 1.0, 0.4871], ["N", 0.6667, 0.1667, 0.4871], ["N", 0.8333, 0.5, 0.4871], ["N", 0.0, 0.8333, 0.4871], ["N", 1.0, 0.3333, 0.4871], ["Ga", 0.1667, 0.6667, 0.4442], ["Ga", 0.3333, 1.0, 0.4442], ["Ga", 0.1667, 0.1667, 0.4442], ["Ga", 0.3333, 0.5, 0.4442], ["Ga", 0.5, 0.8333, 0.4442], ["Ga", 0.5, 0.3333, 0.4442], ["Ga", 0.6667, 0.6667, 0.4442], ["Ga", 0.8333, 1.0, 0.4442], ["Ga", 0.6667, 0.1667, 0.4442], ["Ga", 0.8333, 0.5, 0.4442], ["Ga", 0.0, 0.8333, 0.4442], ["Ga", 1.0, 0.3333, 0.4442], ["N", 0.0, 0.5, 0.4302], ["N", 0.1667, 0.8333, 0.4302], ["N", 0.0, 0.0, 0.4302], ["N", 0.1667, 0.3333, 0.4302], ["N", 0.3333, 0.6667, 0.4302], ["N", 0.3333, 0.1667, 0.4302], ["N", 0.5, 0.5, 0.4302], ["N", 0.6667, 0.8333, 0.4302], ["N", 0.5, 0.0, 0.4302], ["N", 0.6667, 0.3333, 0.4302], ["N", 0.8333, 0.6667, 0.4302], ["N", 0.8333, 0.1667, 0.4302], ["Ga", 0.0, 0.5, 0.3873], ["Ga", 0.1667, 0.8333, 0.3873], ["Ga", 0.0, 0.0, 0.3873], ["Ga", 0.1667, 0.3333, 0.3873], ["Ga", 0.3333, 0.6667, 0.3873], ["Ga", 0.3333, 0.1667, 0.3873], ["Ga", 0.5, 0.5, 0.3873], ["Ga", 0.6667, 0.8333, 0.3873], ["Ga", 0.5, 0.0, 0.3873], ["Ga", 0.6667, 0.3333, 0.3873], ["Ga", 0.8333, 0.6667, 0.3873], ["Ga", 0.8333, 0.1667, 0.3873], ["N", 0.1667, 0.6667, 0.3733], ["N", 0.3333, 1.0, 0.3733], ["N", 0.1667, 0.1667, 0.3733], ["N", 0.3333, 0.5, 0.3733], ["N", 0.5, 0.8333, 0.3733], ["N", 0.5, 0.3333, 0.3733], ["N", 0.6667, 0.6667, 0.3733], ["N", 0.8333, 1.0, 0.3733], ["N", 0.6667, 0.1667, 0.3733], ["N", 0.8333, 0.5, 0.3733], ["N", 0.0, 0.8333, 0.3733], ["N", 1.0, 0.3333, 0.3733], ["H", 0.3333, 1.0, 0.3509], ["H", 0.1667, 0.1667, 0.3509], ["H", 0.3333, 0.5, 0.3509], ["H", 0.5, 0.8333, 0.3509], ["H", 0.6667, 0.6667, 0.3509], ["H", 0.6667, 0.1667, 0.3509], ["H", 0.8333, 0.5, 0.3509], ["H", 0.0, 0.8333, 0.3509], ["H", 1.0, 0.3333, 0.3509], ["Ga", 0.0015, 0.5052, 0.9987], ["Ga", 0.1701, 0.8424, 0.0037], ["Ga", 0.9994, 0.0036, 0.9996], ["Ga", 0.1693, 0.337, 1.0], ["Ga", 0.334, 0.6736, 0.9982], ["Ga", 0.3332, 0.1756, 0.0028], ["Ga", 0.5013, 0.5021, 0.9999], ["Ga", 0.6686, 0.835, 0.9989], ["Ga", 0.5073, 0.0029, 0.002], ["Ga", 0.6641, 0.3328, 0.997], ["Ga", 0.8286, 0.6608, 0.9982], ["Ga", 0.8383, 0.173, 0.9977], ["N", 0.1667, 0.6728, 0.0134], ["N", 0.3377, 0.0063, 0.0142], ["N", 0.1636, 0.1685, 0.0151], ["N", 0.3331, 0.5056, 0.0136], ["N", 0.5017, 0.8341, 0.0143], ["N", 0.5042, 0.3371, 0.0147], ["N", 0.6702, 0.67, 0.014], ["N", 0.8343, 0.005, 0.0132], ["N", 0.6734, 0.1733, 0.0137], ["N", 0.8323, 0.4978, 0.0128], ["N", 0.9979, 0.8334, 0.0127], ["N", 0.0026, 0.3394, 0.0133], ["Ga", 0.1667, 0.6661, 0.0568], ["Ga", 0.3347, 0.0013, 0.0576], ["Ga", 0.1656, 0.1671, 0.0574], ["Ga", 0.3334, 0.5007, 0.0563], ["Ga", 0.5005, 0.8326, 0.0568], ["Ga", 0.5022, 0.335, 0.0569], ["Ga", 0.6672, 0.6673, 0.0564], ["Ga", 0.8328, 0.001, 0.0561], ["Ga", 0.6691, 0.1693, 0.0563], ["Ga", 0.8326, 0.499, 0.0559], ["Ga", 0.9981, 0.8328, 0.0566], ["Ga", 0.9999, 0.3336, 0.0562], ["N", 0.0, 0.5, 0.071], ["N", 0.1667, 0.8333, 0.071], ["N", 0.0, 0.0, 0.071], ["N", 0.1667, 0.3333, 0.071], ["N", 0.3333, 0.6667, 0.071], ["N", 0.3333, 0.1667, 0.071], ["N", 0.5, 0.5, 0.071], ["N", 0.6667, 0.8333, 0.071], ["N", 0.5, 0.0, 0.071], ["N", 0.6667, 0.3333, 0.071], ["N", 0.8333, 0.6667, 0.071], ["N", 0.8333, 0.1667, 0.071], ["Ga", 0.0, 0.5, 0.1139], ["Ga", 0.1667, 0.8333, 0.1139], ["Ga", 0.0, 0.0, 0.1139], ["Ga", 0.1667, 0.3333, 0.1139], ["Ga", 0.3333, 0.6667, 0.1139], ["Ga", 0.3333, 0.1667, 0.1139], ["Ga", 0.5, 0.5, 0.1139], ["Ga", 0.6667, 0.8333, 0.1139], ["Ga", 0.5, 0.0, 0.1139], ["Ga", 0.6667, 0.3333, 0.1139], ["Ga", 0.8333, 0.6667, 0.1139], ["Ga", 0.8333, 0.1667, 0.1139], ["N", 0.1667, 0.6667, 0.1279], ["N", 0.3333, 1.0, 0.1279], ["N", 0.1667, 0.1667, 0.1279], ["N", 0.3333, 0.5, 0.1279], ["N", 0.5, 0.8333, 0.1279], ["N", 0.5, 0.3333, 0.1279], ["N", 0.6667, 0.6667, 0.1279], ["N", 0.8333, 1.0, 0.1279], ["N", 0.6667, 0.1667, 0.1279], ["N", 0.8333, 0.5, 0.1279], ["N", 0.0, 0.8333, 0.1279], ["N", 1.0, 0.3333, 0.1279], ["Ga", 0.1667, 0.6667, 0.1708], ["Ga", 0.3333, 1.0, 0.1708], ["Ga", 0.1667, 0.1667, 0.1708], ["Ga", 0.3333, 0.5, 0.1708], ["Ga", 0.5, 0.8333, 0.1708], ["Ga", 0.5, 0.3333, 0.1708], ["Ga", 0.6667, 0.6667, 0.1708], ["Ga", 0.8333, 1.0, 0.1708], ["Ga", 0.6667, 0.1667, 0.1708], ["Ga", 0.8333, 0.5, 0.1708], ["Ga", 0.0, 0.8333, 0.1708], ["Ga", 1.0, 0.3333, 0.1708], ["N", 0.0, 0.5, 0.1848], ["N", 0.1667, 0.8333, 0.1848], ["N", 0.0, 0.0, 0.1848], ["N", 0.1667, 0.3333, 0.1848], ["N", 0.3333, 0.6667, 0.1848], ["N", 0.3333, 0.1667, 0.1848], ["N", 0.5, 0.5, 0.1848], ["N", 0.6667, 0.8333, 0.1848], ["N", 0.5, 0.0, 0.1848], ["N", 0.6667, 0.3333, 0.1848], ["N", 0.8333, 0.6667, 0.1848], ["N", 0.8333, 0.1667, 0.1848], ["Ga", 0.0, 0.5, 0.2277], ["Ga", 0.1667, 0.8333, 0.2277], ["Ga", 0.0, 0.0, 0.2277], ["Ga", 0.1667, 0.3333, 0.2277], ["Ga", 0.3333, 0.6667, 0.2277], ["Ga", 0.3333, 0.1667, 0.2277], ["Ga", 0.5, 0.5, 0.2277], ["Ga", 0.6667, 0.8333, 0.2277], ["Ga", 0.5, 0.0, 0.2277], ["Ga", 0.6667, 0.3333, 0.2277], ["Ga", 0.8333, 0.6667, 0.2277], ["Ga", 0.8333, 0.1667, 0.2277], ["N", 0.1667, 0.6667, 0.2417], ["N", 0.3333, 1.0, 0.2417], ["N", 0.1667, 0.1667, 0.2417], ["N", 0.3333, 0.5, 0.2417], ["N", 0.5, 0.8333, 0.2417], ["N", 0.5, 0.3333, 0.2417], ["N", 0.6667, 0.6667, 0.2417], ["N", 0.8333, 1.0, 0.2417], ["N", 0.6667, 0.1667, 0.2417], ["N", 0.8333, 0.5, 0.2417], ["N", 0.0, 0.8333, 0.2417], ["N", 1.0, 0.3333, 0.2417], ["H", 0.3333, 1.0, 0.2641], ["H", 0.1667, 0.1667, 0.2641], ["H", 0.3333, 0.5, 0.2641], ["H", 0.5, 0.8333, 0.2641], ["H", 0.6667, 0.6667, 0.2641], ["H", 0.6667, 0.1667, 0.2641], ["H", 0.8333, 0.5, 0.2641], ["H", 0.0, 0.8333, 0.2641], ["H", 1.0, 0.3333, 0.2641], ["Nd", 0.8511, 0.8128, 0.9257], ["O", 0.9931, 0.0335, 0.6542], ["O", 0.1856, 0.2256, 0.7838], ["O", 0.4845, 0.4607, 0.7685], ["O", 0.6493, 0.537, 0.9029], ["Nd", 0.5145, 0.7426, 0.6792], ["O", 0.8576, 0.1915, 0.9564], ["O", 0.232, 0.9342, 0.9459], ["O", 0.3328, 0.2085, 0.8493], ["Zr", 0.7712, 0.9531, 0.7448], ["O", 0.6209, 0.2929, 0.8854], ["O", 0.9067, 0.9104, 0.7696], ["O", 0.9339, 0.0489, 0.7144], ["O", 0.9846, 0.0747, 0.8292], ["Zr", 0.0548, 0.2795, 0.8085], ["O", 0.8263, 0.637, 0.958], ["O", 0.3096, 0.1207, 0.6545], ["O", 0.7393, 0.778, 0.7109], ["O", 0.705, 0.2968, 0.7676], ["O", 0.4434, 0.2, 0.7934], ["O", 0.1827, 0.8072, 0.872], ["O", 0.8474, 0.6737, 0.6585], ["O", 0.9816, 0.4937, 0.6563], ["Zr", 0.6406, 0.1352, 0.6833], ["O", 0.0331, 0.011, 0.9017], ["O", 0.8554, 0.256, 0.8211], ["O", 0.5005, 0.5036, 0.9609], ["O", 0.3442, 0.1844, 0.9068], ["Zr", 0.9813, 0.7008, 0.8597], ["Nd", 0.0024, 0.2379, 0.6818], ["Zr", 0.3839, 0.3225, 0.8114], ["Zr", 0.1627, 0.1537, 0.935], ["O", 0.5274, 0.0268, 0.9625], ["Nd", 0.1694, 0.728, 0.9244], ["O", 0.5357, 0.46, 0.8399], ["Zr", 0.6737, 0.1489, 0.7971], ["O", 0.9981, 0.7754, 0.8172], ["O", 0.3136, 0.8014, 0.7026], ["Nd", 0.3971, 0.3385, 0.6785], ["O", 0.6032, 0.1339, 0.8396], ["Nd", 0.6189, 0.6853, 0.8631], ["O", 0.0582, 0.3891, 0.7734], ["Nd", 0.4973, 0.2569, 0.7464], ["O", 0.8658, 0.3672, 0.9078], ["O", 0.9752, 0.6008, 0.7088], ["Nd", 0.4615, 0.6301, 0.9329], ["O", 0.4913, 0.9826, 0.6567], ["Nd", 0.2592, 0.434, 0.7489], ["O", 0.8062, 0.3055, 0.7038], ["Zr", 0.9901, 0.125, 0.8737], ["Zr", 0.6094, 0.6066, 0.7368], ["O", 0.0775, 0.3252, 0.8533], ["O", 0.8921, 0.4951, 0.8533], ["O", 0.2781, 0.2544, 0.7231], ["O", 0.6642, 0.4713, 0.7153], ["Nd", 0.4574, 0.7165, 0.8008], ["Zr", 0.2838, 0.9695, 0.6843], ["O", 0.6057, 0.767, 0.7584], ["Zr", 0.2532, 0.5104, 0.8659], ["O", 0.1842, 0.5419, 0.9038], ["O", 0.4038, 0.6945, 0.8505], ["Nd", 0.671, 0.0111, 0.927], ["Zr", 0.89, 0.8724, 0.8149], ["O", 0.6823, 0.7833, 0.817], ["O", 0.4782, 0.151, 0.6997], ["O", 0.942, 0.6651, 0.9065], ["O", 0.1727, 0.8074, 0.656], ["O", 0.0048, 0.003, 0.9591], ["O", 0.3265, 0.1912, 0.9631], ["Zr", 0.4108, 0.8792, 0.7439], ["O", 0.6469, 0.3242, 0.9558], ["O", 0.6603, 0.3268, 0.6568], ["O", 0.8153, 0.1222, 0.8828], ["O", 0.464, 0.9979, 0.9057], ["O", 0.8624, 0.8004, 0.8615], ["O", 0.3, 0.6375, 0.6549], ["Zr", 0.4196, 0.0971, 0.9392], ["O", 0.0923, 0.9253, 0.6998], ["Zr", 0.7864, 0.2889, 0.8635], ["O", 0.3192, 0.6866, 0.7594], ["Zr", 0.8085, 0.493, 0.6817], ["O", 0.8041, 0.1022, 0.7723], ["O", 0.1551, 0.3188, 0.9595], ["Zr", 0.4804, 0.3559, 0.8801], ["O", 0.2007, 0.327, 0.6554], ["O", 0.1003, 0.2635, 0.9068], ["O", 0.3124, 0.9919, 0.7419], ["O", 0.4466, 0.557, 0.713], ["Nd", 0.9182, 0.4278, 0.7451], ["Zr", 0.7682, 0.4754, 0.9258], ["O", 0.6052, 0.9731, 0.7168], ["Zr", 0.897, 0.8698, 0.6802], ["O", 0.6718, 0.8365, 0.9588], ["Nd", 0.3834, 0.0288, 0.8629], ["O", 0.7166, 0.8445, 0.6544], ["O", 0.0157, 0.5146, 0.9575], ["O", 0.3962, 0.4885, 0.8875], ["O", 0.7995, 0.1551, 0.6551], ["O", 0.2765, 0.4531, 0.8155], ["O", 0.5126, 0.5433, 0.6543], ["Nd", 0.1246, 0.0405, 0.7457], ["O", 0.3268, 0.6951, 0.9584], ["Zr", 0.1493, 0.6217, 0.6838], ["Zr", 0.0157, 0.3591, 0.9335], ["O", 0.6529, 0.8131, 0.904], ["O", 0.512, 0.9492, 0.7839], ["O", 0.1196, 0.4543, 0.7099]]}, "definitions": "The barrier for holes is the channel's valence edge less the insulator's, and that for electrons is the insulator's conduction edge less the channel's. By our own rule, the glass's valence edge passes over one filled level for every 20 anions, which in oxides usually puts it 0.2 to 0.7 eV under the highest, and with nitrogen can put it further. Its conduction edge passes over up to as many empty levels that are spread over fewer than ten atoms.", "run_times": ["r²SCAN and HSE06 on the channel's crystal in our DFT code (4 atoms): 11 s on 16 vCPUs (Intel Xeon).", "melt, quench and vibrations of the glass with PET-MAD, 6 runs (98 atoms): 2,039 to 2,282 s each on 4 vCPUs (AMD EPYC).", "r²SCAN relaxation of the glass in our DFT code, 6 runs (98 atoms): 210 to 508 s each on 16 vCPUs (AMD EPYC, Intel Xeon).", "levels of the glass in our DFT code, once with HSE06 and twice with dielectric-dependent PBE0, 6 runs (98 atoms): 217 to 545 s each on 16 vCPUs (AMD EPYC, Intel Xeon).", "melt and quench of the insulator on the channel with PET-MAD, 10 runs (275 atoms): 1,244 to 3,643 s each on 16 vCPUs (AMD EPYC).", "r²SCAN relaxation of the stack in our DFT code, 10 runs (365 atoms): 394 to 946 s each on 16 vCPUs (AMD EPYC, Intel Xeon)."]}